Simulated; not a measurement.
{"formula": "RbS2IO8", "space_group": "C2/m", "property": "phonon spectrum", "method": {"name": "harmonic phonons by finite displacements in r²SCAN", "program": "Our DFT code for the forces and phonopy 4.13 for the interpolation, with our own scripts for the force constants and sums", "known_error": "In our tests of r²SCAN, 11 of 136 crystals with a measured structure had an imaginary mode, and in 7 crystals whose lowest mode was at 20i to 73i cm⁻¹, VASP's lay within 9 cm⁻¹ of it."}, "notes": ["The force constants are from frozen waves at 6 distinct wavevectors, on a superlattice that is at least 10 Å across.", "The LO–TO splitting is from Born charges and ε∞ found by perturbation theory in our DFT code with r²SCAN.", "The optical frequencies at Γ are without the shift of the longitudinal modes.", "The zone's boundary is listed only where a wave doubles the cell.", "The dispersion's lines are in the reciprocal axes of the conventional cell, and run from Γ up to the wave that doubles the primitive cell. A point with * is interpolated, which is least sure for the lowest branches, and can make a real mode imaginary. At ζ = 0 the longitudinal modes have their shift for that direction. A mode with * that lies below the lowest calculated one may be the interpolation's own error.", "A negative frequency is an imaginary one.", "Wavevectors q are in the reciprocal axes of the conventional cell.", "The values leave out spin–orbit coupling.", "The remaining notes are on the crystal's structure and ground state.", "The gap in r²SCAN is typically 20 to 30% too narrow, by our tests."], "caution": "Some of these results are doubtful; see the notes after them.", "structure": {"cell": {"a": 11.274, "b": 5.21, "c": 8.809, "beta": 123.43}, "sites": [["Rb", "2a", 0, 0, 0], ["S", "4i", 0.4064, 0, 0.2282], ["I", "2c", 0, 0, 0.5], ["O", "4i", 0.2988, 0, 0.268], ["O", "4i", 0.3628, 0, 0.0406], ["O", "8j", 0.0075, 0.269, 0.3209]], "relaxed_in": "r²SCAN", "starting_structure": "a calculated one from the Alexandria database"}, "values": {"has_imaginary_modes": true, "most_imaginary_frequency_cm-1": -26, "most_imaginary_at": "Γ", "highest_frequency_cm-1": 1353, "optical_frequencies_at_gamma_cm-1": [-26, 55, 62, 64, 75, 86, 102, 118, 132, 152, 193, 199, 233, 241, 251, 395, 395, 455, 474, 554, 575, 577, 585, 622, 643, 759, 842, 848, 917, 1137, 1175, 1326, 1326], "highest_longitudinal_frequency_at_gamma_cm-1": 1353, "frequencies_at_zone_boundary_cm-1": {"q = (1, 0, 1/2)": [-21, 33, 41, 46, 49, 52, 56, 67, 86, 100, 120, 143, 152, 192, 201, 234, 241, 253, 394, 398, 455, 474, 555, 573, 577, 585, 625, 654, 760, 842, 851, 917, 1143, 1174, 1320, 1349], "q = (1, 0, 0)": [-10, 10, 22, 23, 50, 58, 69, 73, 86, 113, 116, 123, 152, 196, 200, 234, 241, 268, 398, 398, 455, 474, 563, 569, 574, 588, 628, 645, 760, 841, 872, 915, 1161, 1171, 1318, 1350], "q = (0, 0, 1/2)": [12, 19, 20, 41, 49, 53, 69, 70, 80, 108, 116, 139, 152, 196, 199, 233, 240, 287, 394, 398, 455, 474, 566, 573, 574, 588, 622, 646, 760, 841, 892, 917, 1173, 1177, 1323, 1339], "q = (1/2, 1/2, 0)": [35, 51, 55, 58, 69, 76, 82, 83, 97, 107, 119, 141, 154, 161, 204, 215, 229, 266, 396, 397, 468, 492, 555, 572, 590, 593, 623, 634, 780, 862, 883, 990, 1142, 1155, 1324, 1329], "q = (1/2, 1/2, 1/2)": [41, 41, 63, 67, 70, 71, 77, 80, 96, 118, 120, 141, 154, 156, 205, 216, 224, 264, 397, 397, 470, 491, 555, 572, 590, 592, 623, 632, 783, 860, 884, 984, 1142, 1153, 1327, 1329]}, "dispersion_cm-1": {"(ζ, 0, 0)": {"ζ = 0": [-26, 0, 0, 0, 55, 62, 64, 79, 87, 107, 118, 132, 152, 199, 202, 233, 241, 258, 395, 397, 455, 474, 561, 575, 577, 585, 622, 645, 759, 842, 874, 917, 1167, 1175, 1326, 1331], "ζ = 1/4*": [-26, 1, 2, 25, 54, 58, 71, 81, 88, 100, 118, 137, 152, 200, 200, 231, 238, 261, 394, 398, 455, 474, 562, 574, 576, 586, 623, 645, 759, 842, 873, 918, 1166, 1175, 1323, 1334], "ζ = 1/2*": [-23, 2, 9, 45, 51, 53, 72, 80, 89, 99, 117, 139, 152, 196, 201, 230, 236, 266, 394, 399, 456, 474, 562, 573, 574, 588, 624, 644, 760, 842, 871, 918, 1165, 1173, 1320, 1340], "ζ = 1": [-10, 10, 22, 23, 50, 58, 69, 73, 86, 113, 116, 123, 152, 196, 200, 234, 241, 268, 398, 398, 455, 474, 563, 569, 574, 588, 628, 645, 760, 841, 872, 915, 1161, 1171, 1318, 1350]}, "(0, ζ, 0)": {"ζ = 0": [0, 0, 0, 55, 58, 62, 75, 86, 92, 102, 118, 132, 161, 193, 233, 241, 251, 305, 395, 395, 474, 493, 554, 575, 577, 585, 622, 643, 842, 848, 917, 970, 1137, 1175, 1326, 1326], "ζ = 1/2*": [25, 43, 57, 60, 65, 78, 83, 86, 92, 116, 123, 143, 153, 158, 204, 217, 226, 261, 395, 399, 469, 492, 555, 572, 590, 592, 624, 634, 780, 861, 884, 993, 1145, 1151, 1324, 1331], "ζ = 1": [-10, 10, 22, 23, 50, 58, 69, 73, 86, 113, 116, 123, 152, 196, 200, 234, 241, 268, 398, 398, 455, 474, 563, 569, 574, 588, 628, 645, 760, 841, 872, 915, 1161, 1171, 1318, 1350]}, "(0, 0, ζ)": {"ζ = 0": [-26, 0, 0, 0, 55, 62, 64, 76, 92, 107, 118, 132, 152, 197, 199, 233, 241, 287, 395, 397, 455, 474, 564, 575, 577, 585, 622, 647, 759, 842, 892, 917, 1175, 1175, 1326, 1336], "ζ = 1/8*": [-26, -2, 5, 19, 53, 54, 72, 79, 92, 107, 118, 133, 152, 197, 200, 232, 238, 287, 394, 398, 456, 474, 564, 575, 576, 586, 622, 647, 759, 842, 892, 917, 1174, 1175, 1325, 1336], "ζ = 1/4*": [-23, 2, 7, 33, 47, 52, 79, 79, 87, 108, 117, 136, 152, 197, 200, 231, 236, 288, 393, 399, 456, 473, 565, 574, 575, 588, 622, 647, 759, 842, 892, 917, 1174, 1176, 1324, 1337], "ζ = 1/2": [12, 19, 20, 41, 49, 53, 69, 70, 80, 108, 116, 139, 152, 196, 199, 233, 240, 287, 394, 398, 455, 474, 566, 573, 574, 588, 622, 646, 760, 841, 892, 917, 1173, 1177, 1323, 1339]}}, "density_of_states": {"bin_width_cm-1": 100, "percent_of_modes": [24, 15, 11, 6, 6, 11, 6, 2, 5, 3, 0, 6, 0, 6], "percent_imaginary": 0.6}, "mean_frequency_cm-1": null, "zero_point_energy_meV_per_atom": null, "vibrational_entropy_J_per_K_mol_atoms": null, "isochoric_heat_capacity_J_per_K_mol_atoms": null}, "ground_state": {"method": "r²SCAN", "program": "our DFT code", "energy_above_hull_meV_per_atom": 0, "magnetic_order": "none"}, "notes_on_the_results": {"notes": ["There are imaginary modes at 3 of the 6 wavevectors that were calculated. The lowest calculated mode is 26i cm⁻¹ at Γ. It has 83% of its kinetic energy on O and 14% on I. O moves furthest. So the crystal would distort at 0 K, unless zero-point motion prevents it. Heat can make such a structure stable, which harmonic phonons can't show.", "The sums over the modes don't count as values, since they need every mode to be real. With every imaginary mode, which is 0.6% of all, taken as a real one of the same size, the sums over the zone give a mean frequency of 442 cm⁻¹, a zero-point energy of 82.2 meV per atom, and at 298 K an entropy of 24.8 and a heat capacity of 17.2 J/(K·mol of atoms). The lowest gap in the spectrum runs from 305 to 391 cm⁻¹."]}, "run_times": {"this_property": ["Our DFT code, r²SCAN single point, 27 runs (12 atoms, 96 k-points): 22 to 56 s each on 4 vCPUs (Intel Xeon), summing to 20 min.", "Our DFT code, r²SCAN single point, 74 runs (24 atoms, 48 k-points): 7 to 30 s each on 16 vCPUs, summing to 22 min.", "Our DFT code, r²SCAN DFPT permittivity and Born charges with their ground state (12 atoms, 48 k-points, further k-points of its own for the field's response): 19 s on 16 vCPUs (Intel Xeon).", "phonopy, phonon spectrum and thermal properties from given force constants (12 atoms): 6 s on 4 vCPUs (AMD EPYC).", "phonopy, phonon density of states from given force constants (12 atoms): 3 s on 4 vCPUs (AMD EPYC).", "phonopy, phonon dispersion from given force constants (12 atoms): 2 s on 4 vCPUs (AMD EPYC).", "Together these used 7.2 vCPU-hours."]}}